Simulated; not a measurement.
{"formula": "LiC2O2", "space_group": "C2/m", "property": "point defect", "of": {"defect": "Cl on O's site", "site": ["O", "4h", 0, 0.2597, 0.5]}, "method": {"name": "r²SCAN supercell at one k-point, searched from several starting structures in PBEsol, relaxed in VASP, given its energies by single points in our DFT code, corrected for its size, and set against HSE06's band edges", "program": "VASP 6.6.1 for the supercells' structures, with our DFT code for their energies, our DFT code for the band edges and the permittivity, and pydefect 0.10.1 for the correction", "known_error": "Twenty donors' levels were 0.15 eV from measured ones on average, but the seven deeper than 0.1 eV were 0.4 off and the worst 1.4; formation energies were 0.5 eV off for Schottky and Frenkel pairs, nearly all in halides, and a like calculation of neutral oxygen vacancies was 0.8 eV off. All those tests but the oxygen vacancies' had VASP's energies for the supercells, and not our DFT code's. The cells weren't relaxed again in our DFT code, which would usually change the energies only slightly. A capture's relaxation and emission peak are more sensitive to that."}, "notes": ["Charges from +1 to −1 were calculated, in a supercell of 80 atoms whose images lie 9.5 Å apart. There, at one mean-value k-point, away from Γ, VASP relaxed nine defect structures with PBEsol, and then, with r²SCAN, the best at each charge that the defect held. A relaxation stops, often at its first step in the second functional, once it is predicted to gain under 4 meV more in the first or 8 meV in the second, and that gain is counted. One that runs out of steps may have up to 50 meV left. The size correction (after Kumagai and Oba) uses a static permittivity of 3.7 to 6.2 by axis. Of two sites it is on the one that is lowest at a charge of +1, by 0.22 eV in PBEsol. Its other charges were started only there, and on another site its levels may differ.", "The remaining notes are on the crystal's structure and ground state.", "The gap in r²SCAN is typically 20 to 30% too narrow, by our tests."], "caution": "Some of these results are doubtful; see the notes after them.", "structure": {"cell": {"a": 7.126, "b": 9.53, "c": 3.294, "beta": 101.2}, "sites": [["Li", "4g", 0, 0.1459, 0], ["C", "4h", 0, 0.3914, 0.5], ["C", "4i", 0.3603, 0, 0.334], ["O", "4h", 0, 0.2597, 0.5], ["O", "4i", 0.1925, 0, 0.1342]], "relaxed_in": "r²SCAN", "starting_structure": "a calculated one from the Materials Project"}, "values": {"host_band_gap_eV": 3.7, "stable_charges": [1, 0], "further_charges_may_be_stable": true, "transition_levels": [{"charges": "+1/0", "above_valence_band_eV": 1.08, "below_conduction_band_eV": 2.62, "kind": "electron localised at the defect"}], "formation_energy_with_fermi_level_at_valence_band_top_eV": {"+1": 0.62, "0": 1.7, "-1": 5.45}, "formation_energy_with_fermi_level_in_mid_gap_eV": 1.7, "growth_for_these_energies": {"favours_the_defect": "most", "chemical_potentials_from_elements_at_0_K_eV": {"Cl": -1.2, "O": -2.05}, "in_equilibrium_with": ["the phases into which the crystal would decompose, in its place", "elemental C", "Cl₂ gas at 1000 K and 1 bar", "solid CO₂ from the Materials Project"]}, "unpaired_electrons": {"+1": 0, "0": 1}, "capture_of_a_carrier": {"charge_before": 0, "captures": "hole", "zero_phonon_line_eV": 1.08, "relaxation_energy_eV": 0.78, "mean_phonon_energy_meV": 123, "huang_rhys_factor": 6.4, "classical_barrier_to_nonradiative_capture_eV": 0.03, "emission_peak_if_radiative_eV": null, "emission_width_at_300_K_eV": null}}, "ground_state": {"method": "r²SCAN", "program": "our DFT code", "energy_above_hull_meV_per_atom": 294, "magnetic_order": "none"}, "notes_on_the_results": {"notes": ["Aligned by the mean electrostatic potential, HSE06's valence-band top lies 0.76 eV below r²SCAN's, and its conduction-band bottom 0.39 eV above r²SCAN's, whose gap is 2.55 eV with the supercell's settings. Unless it is said below, a deep level stays put while those edges move, so its depth changes by that edge's shift.", "The formation energies and levels are from single points in our DFT code with r²SCAN, at the same k-point, on the structures that VASP relaxed: the perfect cell's and the defect's at charges of +1, 0 and −1, and also as the trapped electron distorts it. The elements' energies are our DFT code's too, as the chemical potentials are. The structures, the spins, the orbitals that decide which states count and the relaxation that follows a capture are VASP's. So are r²SCAN's own gap and band edges above, and the energy by which the perfect crystal traps a carrier, which therefore compares only roughly with the energies here.", "At the level (+1/0) the electron is localised on and around one C (one with 2 C and 1 O neighbours). Its energy is taken from the orbital that it fills, in the distorted cell with that orbital empty, since r²SCAN would spread it out, and moves with the conduction-band bottom from r²SCAN to HSE06. It isn't known whether the defect can turn negative, since no starting structure put a second electron into the first one's distortion.", "At a charge of +1, it has 1 C at 1.66 Å, where O had 1 C at 1.25 Å, and lies 0.3 Å off the site, and 2 Li atoms have moved 0.8 Å away from the defect's site. At a charge of 0 the defect has the localised electron. 31% of its orbital is on one C, with 29% on another C, 22% on one O and 7% on one Cl nearby. The first C's bond to O, of 1.23 Å, lengthens by 0.06 Å, and its 2 bonds to C, of 1.50 Å, shorten by 0.03 Å. Farther out, two Li at 5.32 Å move most, by 0.19 Å.", "At a charge of −1 it or the atoms near it can rearrange, but the best such structure that was found misses being stable by 0.05 eV where it comes nearest: it has 1 C at 2.19 Å and 2 Li at 2.24 to 2.33 Å, where O had 1 C at 1.25 Å and 2 Li at 1.97 Å, and lies 0.7 Å off the site, and one Li atom has moved 0.8 Å away from the defect's site.", "These energies put the crystal 294 meV per atom above its competing phases of other formulas, so it is taken as level with them, which narrows the chemical potentials' range or fixes them.", "At a charge of 0 the defect can capture a hole from the valence-band top, which frees 1.08 eV. The atoms then move, by 1.6 amu^½ Å in mass-weighted distance, and give 0.78 eV to phonons, so the emission peaks at 0.30 eV. Of that relaxation, 0.32 eV is the correction for the cell's size, mostly for the ions' polarisation beyond it. The motion and its forces are only those within the cell. By the forces that set off that motion, the phonons' mean energy is 123 meV, and so the Huang–Rhys factor is 6.4. That makes the band 0.73 eV wide at half its height in the cold, and 0.74 eV at 300 K. The two states' parabolas cross 0.03 eV up, which is the classical barrier to capture without light. Any error in HSE06's gap passes into these energies. Stiff modes rule the phonons' mean energy, so the Huang–Rhys factor is a lower bound. By these energies so much of what the capture frees goes to phonons that it would hardly give light, so its peak and width are only for information. The hole is taken from its band's edge, though by this method it first traps itself in this crystal, by 0.39 eV, which would lower the zero-phonon line by as much. In our tests in GaN, this method's emission peaks were 0.15 to 0.9 eV too low.", "By this method an electron also traps itself in the perfect crystal, by 0.49 eV, so no more than the rest of its depth binds it to the defect.", "Cl₂ and O₂ are taken as no richer than at 1000 K and 1 bar, and all else is at 0 K. No growth is in equilibrium with so unstable a crystal. Its own atoms' chemical potentials are on average 0.29 eV higher than those that are used, and one element's may be many times that, which would shift the formation energies, but not the levels. The supercell's shape and volume were held, and the strain around this Cl reaches its images, so the formation energies may be too high or too low.", "Only the nearest neighbours are listed, so longer bonds may be left out. HSE06 often makes so wide a gap too narrow, by a few tenths of an eV or, in the widest, by over 2 eV, so levels may lie further from one edge or both than is given, and one just inside the true gap may be missed. The edges' error also passes into the formation energies of charged states, and of those with a shallow or localised carrier."]}, "run_times": {"this_property": ["Our DFT code, r²SCAN single point (10 atoms, 96 k-points): 6 s on 4 vCPUs (Intel Xeon).", "Our DFT code, HSE06 single point with band energies (10 atoms, 96 k-points, bands at 2 k-points): 62 s on 16 vCPUs (Intel Xeon).", "Our DFT code, r²SCAN single point with band energies (10 atoms, 175 k-points, bands at 4 k-points): 7 s on 4 vCPUs (Intel Xeon).", "Our DFT code, r²SCAN DFPT Γ-point phonons, permittivity and Born charges with their ground state (10 atoms, 144 k-points, further k-points of its own for the field's response): 14 s on 16 vCPUs (Intel Xeon).", "pydefect, finite-size charge corrections, 16 runs: 2 to 5 s each on 4 vCPUs, summing to 44 s.", "Our DFT code, r²SCAN single point, 5 runs (80 atoms, 1 k-point): from 15 s (charged cell) to 27 s (spin-polarised) on 4 vCPUs (Intel Xeon), summing to 93 s.", "Our DFT code, r²SCAN single point with band energies (10 atoms, 175 k-points, bands at 18 k-points): 8 s on 4 vCPUs (Intel Xeon).", "Its runs, timed or not, include those on the perfect crystal, and any on an element, but not those behind its hull of competing phases."]}}